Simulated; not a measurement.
{"formula": "LaCdSbO", "space_group": "P4/nmm", "property": "refractive index and optical absorption", "method": {"name": "r²SCAN by independent particles, moved to HSE06's gap, without excitons, local fields, phonons or spin–orbit coupling", "program": "dft", "known_error": "In our tests on 54 crystals with direct gaps over 1.2 eV, it missed the refractive index measured below the gap by 3% on average, while Abbe numbers were about a quarter too high, and absorption near the edge was often only half the measured."}, "notes": ["If p, d or f levels of Sb form a band edge, spin–orbit coupling mixes them, which can brighten a weak or forbidden transition, though not one that parity forbids, and can shrink the spread between polarisations. r²SCAN misplaces the f levels of La, so the transitions from or to them are unreliable.", "The onsets share the error of HSE06's gap. In our tests on 150 semiconductors to which it gave 1 to 4 eV, HSE06 missed the measured gap by 0.3 eV on average, and was up to about 1 eV too narrow in ionic ones.", "The remaining notes are on the crystal's structure and ground state.", "With spin–orbit coupling a gap in r²SCAN is usually too narrow, so it needn't be nearer the real one than the gap without."], "caution": "Some of these results are doubtful; see the notes after them.", "values": {"refractive_index_at_long_wavelengths": 3.21, "electronic_permittivity": 10.3, "refractive_index_at_589_nm": 3.91, "refractive_index_at_589_nm_by_polarisation": {"across c": 3.97, "along c": 3.77}, "birefringence_at_long_wavelengths": 0.014, "birefringence_at_589_nm": 0.201, "abbe_number": null, "onset_of_direct_absorption_at_1_per_μm_eV": 2.18, "onset_above_band_gap_eV": 0.85, "onset_of_direct_absorption_at_10_per_μm_eV": 2.38, "direct_absorption_at_589_nm_per_μm": 0.11, "efficiency_of_an_ideal_solar_cell_0.5_μm_thick_by_direct_absorption_percent": 11.3}, "structure": {"origin_choice": 2, "cell": {"a": 4.348, "c": 9.797}, "sites": [["La", "2c", 0.25, 0.25, 0.3878], ["Cd", "2a", 0.75, 0.25, 0], ["Sb", "2c", 0.25, 0.25, 0.8032], ["O", "2b", 0.75, 0.25, 0.5]], "relaxed_in": "r²SCAN", "starting_structure": "a calculated one, made by putting other elements into a structure from the Materials Project or the Crystallography Open Database and relaxing it with the learned potential PET-OMat"}, "ground_state": {"method": "r²SCAN", "program": "dft", "energy_above_hull_meV_per_atom": 0, "magnetic_order": "none"}, "notes_on_the_results": {"notes": ["Every transition is moved up by 0.35 eV, which makes the least direct gap 1.45 eV, as in HSE06. The band gap in HSE06 is 1.33 eV, and without phonons nothing is absorbed between the two.", "The transition across r²SCAN's least direct gap, at Γ, is forbidden or nearly so: its Kane energy 2|p|²/m is under 0.01 eV. The first transition at that point whose mean Kane energy is 1 eV or more lies 0.74 eV higher.", "Direct absorption that is under 1 per μm, but can still matter in a thick piece, begins at the least direct gap of 1.45 eV.", "Some polarisation reaches 1 per μm at 2.17 eV, and at 2.44 eV all of them do, a spread of 0.27 eV. By axis, it is first reached at 2.17 eV across c and 2.44 eV along c.", "Up to 8 eV, the mean ε₂, smoothed by 0.1 eV, has a peak of 31 at 3.7 eV.", "Light of 589 nm lies above the direct gap, so the index there is the real part of a complex one, which we haven't tested and which can change fast with the wavelength. The mean index rises by 0.5301 from 656 to 486 nm, for an Abbe number of 5.5, which doesn't count, since the crystal absorbs at or near those wavelengths.", "Sunlight (AM1.5G) offers 35.2 mA/cm² above the band gap of 1.33 eV, of which a film 500 nm thick on a mirror, with no reflection at its front, absorbs 12.2 by direct transitions. With only the radiative loss of a perfect absorber with that gap, a film's efficiency would be 11.3%.", "Spin–orbit coupling, which is left out, narrows the least direct gap by 0.24 eV, and may move the onsets by as much. The absorption at 589 nm could then be much stronger.", "The remaining notes are on the crystal's structure and ground state.", "Without spin–orbit coupling, a narrow gap in r²SCAN of a compound of Sb, Te, Hg or Tl can be too wide as well as too narrow."]}, "run_times": {"this_property": ["HSE06 single point with band energies (8 atoms, 72 k-points, bands at 3 k-points): 23 s on 16 vCPUs (Intel Xeon).", "r²SCAN single point with independent-particle optics (8 atoms, 100 k-points, 50-point k-mesh for the optics, 111 bands, k·p interpolation between the k-points): 71 s on 4 vCPUs (Intel Xeon).", "r²SCAN single point with independent-particle optics (8 atoms, 100 k-points, 1 k-point for the optics, 37 empty bands): 24 s on 4 vCPUs (Intel Xeon).", "Together these used 12 vCPU-minutes."]}}